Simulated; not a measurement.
{"formula": "AgTaS3", "space_group": "Cmcm", "property": "Seebeck coefficient against doping and temperature", "of": {"carriers": "holes"}, "method": {"name": "Boltzmann equation at a constant relaxation time, on r²SCAN's bands with spin–orbit coupling", "program": "The DFT code and BoltzTraP2 26.3.1", "known_error": "In our tests on six undoped semimetals at 300 K, it had the wrong sign in four, and missed the measured coefficients by 9 to 177 μV/K. In later tests with the DFT code on ScAs and WSi₂, whose bands overlap by over 1 eV, it had the right signs, and missed their small coefficients by up to 7 μV/K. In our tests on 18 doped crystals with gaps under 1 eV in r²SCAN, it missed 76 measured coefficients by 24 μV/K in the median, and nine in ten by under 100."}, "notes": ["BoltzTraP2 interpolated the bands from 177 k-points that symmetry leaves distinct, and misses further points near the edges by about 1 meV.", "The undoped values hang on the gap, and the coefficient above all on the assumption that electrons and holes have the same relaxation time.", "Each mass is that of one parabolic band with as many holes and the same conductivity or Seebeck coefficient. Those are of the holes alone, and count the undoped crystal's own among them.", "The values without an axis are for grains of all orientations side by side.", "While one sign of carrier conducts, the coefficient depends on how the relaxation time changes with energy, and not on its length. The second set of values has scattering in proportion to the density of states, which in doped crystals missed measurements by more, nearly always falling short, and sometimes had the wrong sign.", "Doping only moves the Fermi level in the static crystal's bands, which is crude at 10²¹ per cm³. Phonon drag and polarons are left out, and whether the crystal can be so doped or so heated isn't calculated.", "The remaining notes are on the crystal's structure and ground state.", "A real form can lie above another if it is made at high pressure or temperature. DFT can also misrank two forms, as r²SCAN puts rutile above anatase, and hcp Co above bcc.", "r²SCAN puts Cu's and Ag's filled d levels too high, so such a compound's gap is typically 0.6 to 1.1 eV too narrow, and can close."], "caution": "Some of these results are doubtful; see the notes after them.", "values": {"net_doping_per_cm3": [1e+18, 1e+19, 1e+20, 1e+21], "seebeck_coefficient_microvolt_per_K": {"300 K": [44, 128, 79, 25], "600 K": [32, 64, 126, 49], "900 K": [29, 44, 127, 74]}, "seebeck_coefficient_with_scattering_by_density_of_states_microvolt_per_K": {"300 K": [11, 75, 51, -15], "600 K": [16, 35, 79, -18], "900 K": [22, 30, 71, -10]}, "seebeck_coefficient_by_axis_microvolt_per_K": {"a": {"300 K": [-46, 67, 85, 24], "600 K": [-46, -11, 124, 56], "900 K": [-53, -36, 98, 92]}, "b": {"300 K": [-39, 80, 90, 27], "600 K": [-35, 2, 133, 52], "900 K": [-28, -11, 112, 78]}, "c": {"300 K": [97, 153, 76, 24], "600 K": [83, 107, 125, 46], "900 K": [81, 93, 138, 67]}}, "conductivity_over_relaxation_time_1e18_per_ohm_m_s": {"300 K": [0.75, 0.97, 5.8, 40], "600 K": [2.3, 2.4, 5.8, 38], "900 K": [4.4, 4.5, 6.6, 36]}, "conductivity_over_relaxation_time_by_axis_1e18_per_ohm_m_s": {"a": {"300 K": [0.43, 0.45, 2.5, 20], "600 K": [1.4, 1.3, 2.6, 19], "900 K": [2.7, 2.7, 3.2, 19]}, "b": {"300 K": [0.44, 0.48, 2.9, 24], "600 K": [1.5, 1.5, 3.1, 24], "900 K": [3.0, 3.0, 3.9, 23]}, "c": {"300 K": [1.4, 2.0, 12, 75], "600 K": [4.1, 4.4, 12, 72], "900 K": [7.5, 7.7, 13, 68]}}, "undoped_seebeck_coefficient_microvolt_per_K": {"300 K": 30, "600 K": 28, "900 K": 27}, "undoped_seebeck_coefficient_with_scattering_by_density_of_states_microvolt_per_K": {"300 K": 2, "600 K": 14, "900 K": 21}, "undoped_seebeck_coefficient_by_axis_microvolt_per_K": {"a": {"300 K": -59, "600 K": -49, "900 K": -55}, "b": {"300 K": -53, "600 K": -39, "900 K": -30}, "c": {"300 K": 86, "600 K": 80, "900 K": 80}}, "undoped_conductivity_over_relaxation_time_1e18_per_ohm_m_s": {"300 K": 0.75, "600 K": 2.3, "900 K": 4.4}, "undoped_conductivity_over_relaxation_time_by_axis_1e18_per_ohm_m_s": {"a": {"300 K": 0.44, "600 K": 1.4, "900 K": 2.7}, "b": {"300 K": 0.45, "600 K": 1.5, "900 K": 3.0}, "c": {"300 K": 1.4, "600 K": 4.1, "900 K": 7.4}}, "undoped_carriers_of_each_sign_per_cm3": {"300 K": 6.3e+18, "600 K": 2.2e+19, "900 K": 4.5e+19}, "fermi_level_below_the_valence_band_top_eV": {"300 K": [-0.01, 0.01, 0.12, 0.48], "600 K": [-0.01, 0.0, 0.1, 0.46], "900 K": [-0.01, -0.01, 0.08, 0.44]}, "conductivity_mass_in_electron_masses": {"300 K": [0.45, 0.45, 0.49, 0.71], "600 K": [0.48, 0.48, 0.51, 0.73], "900 K": [0.53, 0.53, 0.54, 0.77]}, "seebeck_mass_in_electron_masses": {"300 K": [0.6, 0.6, 0.6, 0.82], "600 K": [0.6, 0.6, 0.6, 0.83], "900 K": [0.62, 0.62, 0.63, 0.85]}, "highest_power_factor_over_relaxation_time_1e10_W_per_m_K2_s": {"300 K": 4.0, "600 K": 10, "900 K": 20}, "doping_at_that_power_factor_per_cm3": {"300 K": 5e+19, "600 K": 2e+20, "900 K": 1e+21}, "seebeck_coefficient_at_that_power_factor_microvolt_per_K": {"300 K": 112, "600 K": 105, "900 K": 74}, "with_a_coefficient_of_at_least_100_microvolt_per_K": {"highest_power_factor_over_relaxation_time_1e10_W_per_m_K2_s": {"900 K": 19}, "doping_at_that_power_factor_per_cm3": {"900 K": 4e+20}, "seebeck_coefficient_at_that_power_factor_microvolt_per_K": {"900 K": 100}}, "gap_of_these_bands_eV": 0.02}, "structure": {"cell": {"a": 3.387, "b": 14.139, "c": 7.781}, "sites": [["Ag", "4a", 0, 0, 0], ["Ta", "4c", 0, 0.2627, 0.25], ["S", "4c", 0, 0.8962, 0.25], ["S", "8f", 0, 0.3266, 0.5707]], "relaxed_in": "r²SCAN", "starting_structure": "a measured one from the Crystallography Open Database"}, "ground_state": {"method": "r²SCAN", "program": "dft", "energy_above_hull_meV_per_atom": 11, "magnetic_order": "none"}, "notes_on_the_results": {"notes": ["The undoped crystal's own electrons and holes change the coefficient by 10 μV/K or more up to 10¹⁹ per cm³ at 300 K, up to 10²⁰ at 600 K and up to 10²⁰ at 900 K, and the second set's often at heavier doping and lower temperature too. Those values hang on the gap, and on giving electrons and holes the same relaxation time. r²SCAN usually makes a gap too narrow. HSE06 gives these bands a gap of 0.41 eV.", "The bands have a gap of 0.02 eV, against a gap or overlap of under 0.05 eV without spin–orbit coupling. A narrow gap or an overlap can change much with the method, and these results with it.", "Within 0.3 eV of their top, the valence bands have maxima at the zone-boundary point k = (0, 1, 0) (one valley). Here k is in the reciprocal axes of the conventional cell. Valleys with a barrier of under 15 meV between them count as one.", "If the real crystal has a gap, even HSE06 may leave it too narrow or closed, since the structure was relaxed without one, which can move the bonds that set it.", "The highest power factor is sought among the dopings of 10¹⁷ to 10²¹ per cm³ that give the coefficient the carriers' own sign, and leave the Fermi level within 0.5 eV of the gap. At 900 K it is still rising at one of those limits. At 900 K its coefficient is under 100 μV/K in size, so the carriers' own conduction of heat would leave a poor thermoelectric.", "The remaining notes are on the crystal's structure and ground state.", "The crystal lies 11 meV per atom above another structure of this formula, one from our own calculations in space group P-1."]}, "run_times": {"this_property": ["r²SCAN+SOC single point with band energies, 3 runs (10 atoms, 270 k-points): from 23 s (bands at 54 k-points) to 29 s (bands at 75 k-points) on 16 vCPUs (AMD EPYC), summing to 77 s.", "BoltzTraP2, band interpolation and Boltzmann transport (10 atoms, 7 bands, 177 irreducible k-points): 3 s on 4 vCPUs (AMD EPYC).", "BoltzTraP2, band interpolation and search for valleys (10 atoms, 7 bands, 177 irreducible k-points): 3 s on 4 vCPUs (AMD EPYC).", "Together these used 21 vCPU-minutes."]}}